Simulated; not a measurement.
{"formula": "K2NaTlF6", "space_group": "Fm-3m", "property": "Seebeck coefficient against doping and temperature", "of": {"carriers": "holes"}, "method": {"name": "Boltzmann equation at a constant relaxation time, on r²SCAN's bands with spin–orbit coupling", "program": "The DFT code and BoltzTraP2 26.3.1", "known_error": "In our only tests with gaps over 1 eV in r²SCAN, on three oxides and TiCoSb, whose gaps reach 2.2 eV, it fell short of all 14 measured coefficients, typically by a third."}, "notes": ["BoltzTraP2 interpolated the bands from 45 k-points that symmetry leaves distinct, and misses further points near the edges by about 1 meV.", "Each mass is that of one parabolic band with as many holes and the same conductivity or Seebeck coefficient.", "While one sign of carrier conducts, the coefficient depends on how the relaxation time changes with energy, and not on its length. The second set of values has scattering in proportion to the density of states, which in doped crystals missed measurements by more, nearly always falling short, and sometimes had the wrong sign.", "Doping only moves the Fermi level in the static crystal's bands, which is crude at 10²¹ per cm³. Phonon drag and polarons are left out, and whether the crystal can be so doped or so heated isn't calculated.", "The remaining notes are on the crystal's structure and ground state.", "A real form can lie above another if it is made at high pressure or temperature. DFT can also misrank two forms, as r²SCAN puts rutile above anatase, and hcp Co above bcc.", "The gap of a halide in r²SCAN is typically 25 to 35% too narrow, by our tests."], "caution": "Some of these results are doubtful; see the notes after them.", "values": {"net_doping_per_cm3": [1e+18, 1e+19, 1e+20, 1e+21], "seebeck_coefficient_microvolt_per_K": {"300 K": [880, 682, 484, 286], "600 K": [925, 727, 528, 329], "900 K": [934, 736, 538, 337]}, "seebeck_coefficient_with_scattering_by_density_of_states_microvolt_per_K": {"300 K": [972, 775, 576, 379], "600 K": [980, 782, 583, 382], "900 K": [969, 770, 572, 370]}, "conductivity_over_relaxation_time_1e18_per_ohm_m_s": {"300 K": [0.0017, 0.017, 0.17, 1.7], "600 K": [0.0017, 0.017, 0.17, 1.7], "900 K": [0.0018, 0.018, 0.18, 1.8]}, "fermi_level_below_the_valence_band_top_eV": {"300 K": [-0.22, -0.16, -0.1, -0.04], "600 K": [-0.47, -0.35, -0.23, -0.1], "900 K": [-0.72, -0.54, -0.36, -0.18]}, "conductivity_mass_in_electron_masses": {"300 K": [16, 16, 16, 17], "600 K": [17, 17, 17, 17], "900 K": [16, 16, 16, 16]}, "seebeck_mass_in_electron_masses": {"300 K": [20, 20, 20, 20], "600 K": [14, 14, 14, 14], "900 K": [10, 10, 10, 9.8]}, "highest_power_factor_over_relaxation_time_1e10_W_per_m_K2_s": {"300 K": 14, "600 K": 18, "900 K": 20}, "doping_at_that_power_factor_per_cm3": {"300 K": 1e+21, "600 K": 1e+21, "900 K": 1e+21}, "seebeck_coefficient_at_that_power_factor_microvolt_per_K": {"300 K": 286, "600 K": 329, "900 K": 337}, "gap_of_these_bands_eV": 4.4}, "structure": {"cell": {"a": 8.694}, "sites": [["K", "8c", 0.25, 0.25, 0.25], ["Na", "4a", 0, 0, 0], ["Tl", "4b", 0.5, 0.5, 0.5], ["F", "24e", 0.2525, 0, 0]], "relaxed_in": "r²SCAN", "starting_structure": "a calculated one from the Materials Project"}, "ground_state": {"method": "r²SCAN", "program": "dft", "energy_above_hull_meV_per_atom": 21, "magnetic_order": "none"}, "notes_on_the_results": {"notes": ["The holes are so heavy that they may hop rather than move in bands, which the calculation assumes.", "The bands have a gap of 4.40 eV, against a gap of 4.42 eV without spin–orbit coupling.", "Within 0.3 eV of their top, the valence bands have maxima at Γ (one valley, shared by 2 bands).", "The highest power factor is sought among the dopings of 10¹⁷ to 10²¹ per cm³ that give the coefficient the carriers' own sign, and leave the Fermi level within 0.5 eV of the gap. At 300, 600 and 900 K it is still rising at one of those limits.", "The remaining notes are on the crystal's structure and ground state.", "Another structure of this formula, one from Alexandria in space group P2_1/c, lies 21 meV per atom below the crystal."]}, "run_times": {"this_property": ["r²SCAN+SOC single point with band energies, 2 runs (10 atoms, 4×4×4 k-mesh): 10 s (bands at 2 k-points) and 14 s (bands at 16 k-points) on 4 vCPUs (AMD EPYC).", "r²SCAN+SOC single point with band energies (10 atoms, 4×4×4 k-mesh, bands at 55 k-points): 10 s on 16 vCPUs (AMD EPYC).", "BoltzTraP2, band interpolation and Boltzmann transport (10 atoms, 13 bands, 45 irreducible k-points): 11 s on 4 vCPUs (Intel Xeon).", "BoltzTraP2, band interpolation and search for valleys (10 atoms, 13 bands, 45 irreducible k-points): 3 s on 4 vCPUs (AMD EPYC).", "Together these used 5.2 vCPU-minutes."]}}